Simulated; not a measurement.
{"material": "amorphous Ge₃₂S₆₈", "nominal_atomic_percent": {"Ge": 32.0, "S": 68.0}, "how_its_cells_were_made": "A learned potential (a NEP) cooled 6 melts of about 100 atoms (starting temperature 1200 K) at 0.7 K/ps, under 0.3 GPa, and another, PET-MAD, annealed them. VASP, in r²SCAN+rVV10 without spin, then relaxed each glass's atoms and volume at 0 K. The melts were cooled under a load, which was chosen to bring six trial glasses near their measured densities. So fast a quench leaves more disorder than a real glass has, and the composition may really crystallise or unmix.", "cell": "Number 1 of 6. One cell's values scatter about the glass's.", "atoms_in_the_cell": {"Ge": 32, "S": 68}, "structure": {"method": "A learned potential's quench, last relaxed in r²SCAN+rVV10 by our DFT code.", "cubic_cell_side_angstrom": 14.336, "positions_angstrom": {"Ge": [[7.97, 0.68, 3.98], [12.07, 10.82, 8.2], [13.23, 3.08, 10.22], [0.96, 11.71, 1.15], [12.67, 13.58, 6.13], [5.63, 3.11, 4.37], [4.84, 11.06, 5.5], [2.59, 9.29, 0.13], [5.03, 7.82, 12.52], [11.35, 8.58, 5.83], [13.74, 5.21, 2.96], [3.08, 4.95, 3.43], [7.26, 1.55, 9.27], [8.82, 13.05, 2.14], [3.7, 5.32, 11.8], [9.83, 2.52, 10.12], [10.3, 8.5, 13.03], [13.81, 13.55, 2.83], [13.94, 8.05, 7.97], [9.14, 7.37, 3.46], [10.82, 6.32, 1.28], [12.27, 9.23, 11.0], [5.63, 0.17, 6.28], [2.26, 3.06, 9.9], [5.47, 9.94, 9.91], [1.46, 7.68, 2.34], [7.18, 12.72, 10.98], [7.09, 10.16, 3.77], [2.92, 9.15, 7.81], [13.21, 2.28, 4.74], [0.53, 1.19, 7.68], [8.63, 11.63, 13.25]], "S": [[3.08, 7.47, 11.5], [2.32, 10.84, 9.19], [9.29, 7.41, 5.61], [9.76, 13.09, 0.15], [7.13, 8.15, 2.8], [11.34, 4.06, 9.56], [2.95, 9.88, 5.69], [13.39, 1.38, 2.67], [13.37, 1.04, 9.32], [1.26, 4.04, 2.49], [2.05, 9.92, 2.32], [4.96, 8.47, 8.34], [10.3, 1.49, 12.05], [7.85, 3.55, 10.08], [6.67, 8.75, 11.36], [2.18, 2.35, 12.02], [9.29, 5.32, 2.53], [10.04, 6.37, 13.54], [4.73, 3.84, 2.45], [12.38, 9.29, 13.25], [0.46, 13.51, 6.76], [0.52, 4.37, 9.4], [3.5, 7.08, 2.92], [2.57, 1.33, 8.56], [3.21, 4.66, 5.65], [12.83, 5.38, 0.94], [12.57, 11.3, 10.31], [11.72, 1.26, 6.0], [10.02, 0.19, 3.32], [13.28, 2.71, 12.45], [7.64, 13.75, 5.79], [10.14, 8.55, 10.83], [1.24, 7.51, 0.11], [10.51, 9.35, 7.93], [6.68, 11.6, 9.1], [4.77, 9.11, 0.02], [9.35, 12.26, 11.24], [1.71, 13.26, 2.54], [4.52, 1.2, 4.64], [4.22, 12.85, 6.72], [13.82, 7.85, 10.23], [13.2, 12.3, 1.03], [6.77, 10.05, 5.98], [11.32, 3.03, 12.96], [1.7, 7.3, 7.67], [3.57, 10.67, 10.84], [12.27, 4.25, 4.33], [1.8, 11.15, 13.52], [9.29, 0.84, 8.71], [9.04, 11.12, 3.26], [11.16, 12.69, 7.42], [12.6, 6.75, 6.85], [7.83, 2.87, 4.29], [12.71, 12.33, 4.29], [8.72, 9.6, 14.15], [6.44, 12.06, 12.98], [5.57, 5.71, 12.97], [13.96, 10.16, 7.18], [6.39, 0.45, 11.0], [10.92, 8.25, 2.36], [14.26, 7.21, 3.84], [5.75, 1.89, 7.7], [2.07, 4.23, 12.88], [4.08, 4.34, 9.84], [5.26, 4.82, 5.77], [5.2, 11.25, 3.3], [6.87, 14.14, 2.25], [0.68, 2.65, 5.98]]}}, "density": {"method": "The volume that VASP's r²SCAN+rVV10 gave after the learned potential's quench.", "known_error": "It was about 4% under the measured density in 32 chalcogenide glasses and films.", "g_per_cm3": 2.54}, "thermal_conductivity": {"method": "Calculated by the harmonic theory of Allen and Feldman, in r²SCAN+rVV10 without spin, by our plane-wave PAW DFT code. That relaxed the cell's atoms again at its volume, to 0.003 eV/Å, and found its force constants by perturbation theory, at 300 eV and Γ. They were interpolated to 4×4×4 wavevectors, with the long-ranged forces of the Born charges. A mode's diffusivity sums its couplings to the others by the heat flux, and we gave that sum's delta function a Gaussian's standard deviation of 0.63 meV, which is four spacings of the lower half of the modes. The modes have Bose–Einstein statistics, and the structure is frozen at every temperature. Anharmonicity, the long free paths of sound waves, any electrons' heat and a film's interfaces are left out.", "known_error": "It usually reads low, and it failed its check on changes. For about 35 chalcogenide glasses and films at room temperature, it gave a median of about 0.75 of the measured value, and 0.6 to 1.15 for eight in ten. Most bulk selenides read about 0.7, as did Ge₂Sb₂Te₅, the best-measured film, while one laboratory's films and two Te-rich glasses mostly read high. It followed the changes among bulk Ge–Ga–Se glasses, but among like tellurides it did worse than assuming none. Other temperatures are unchecked, and many such glasses soften or crystallise below 600 K.", "cautions": ["Some of these results are doubtful; see the notes after them."], "at_300_k_w_per_m_k": 0.198, "along_x_y_and_z_at_300_k_w_per_m_k": [0.187, 0.203, 0.203], "by_temperature_w_per_m_k": {"100 K": 0.155, "150 K": 0.175, "200 K": 0.187, "250 K": 0.193, "300 K": 0.198, "400 K": 0.203, "500 K": 0.205, "600 K": 0.207}, "notes_on_the_results": {"cautions": ["In this cell, some interpolated modes away from Γ are imaginary, and are left out."]}}, "dielectric_response": {"method": "Perturbation theory in r²SCAN+rVV10 by our DFT code, on one shifted k-point, with the ions' part from the harmonic modes at Γ. One soft mode can dominate that part in a cell.", "known_error": "These weren't checked against measurements, and defect levels in a quenched cell's gap can inflate them. In 99 chalcogenide cells the electronic constant was a median 6% above that of a method in VASP, and the static one 9%.", "electronic_dielectric_constant": 4.12, "static_dielectric_constant": 5.76, "mean_born_charges_e": {"Ge": 2.41, "S": -1.14}}, "run_times": ["r²SCAN+rVV10 relaxation, perturbation theory with a field and Allen–Feldman sums in our DFT code (100 atoms): 621 s on 16 vCPUs (AMD EPYC)."]}